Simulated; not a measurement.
{"formula": "Y3Ru2Ga3", "space_group": "Cmcm", "property": "Bader charges", "method": {"name": "r²SCAN, with Bader's analysis of the density", "program": "our DFT code", "known_error": "In our tests on over 100 crystals, our DFT code's and VASP's mean charges of an element differed by 0.01 e in the median, and by about 0.3 e at most, in perchlorates, where our DFT code's match a calculation with all the electrons."}, "notes": ["Sites are numbered by element in the order of the structure's list, and are given only where an element's atoms differ by 0.05 e or more.", "A Bader charge is not an oxidation state: in a salt it's usually smaller, and in an alloy it also counts how the atoms share the space.", "Our own script averages the atoms' charges, and gives any maximum of the density on a bond between two like atoms of a non-metal or metalloid to those atoms.", "Electrons between the atoms, as in an electride, count as an atom's unless the density has a maximum there."], "values": {"mean_charges_e": {"Y": 1.58, "Ru": -1.34, "Ga": -0.69}, "charges_of_unlike_sites_e": {"Y1": 1.54, "Y2": 1.61, "Ga1": -1.24, "Ga2": -0.41}, "mean_basin_volumes_Å3": {"Y": 16.7, "Ru": 24.1, "Ga": 21.2}}, "structure": {"cell": {"a": 4.441, "b": 10.079, "c": 14.469}, "sites": [["Y", "4c", 0, 0.1149, 0.25], ["Y", "8f", 0, 0.4102, 0.1074], ["Ru", "8f", 0, 0.2845, 0.5839], ["Ga", "4c", 0, 0.8077, 0.25], ["Ga", "8f", 0, 0.1153, 0.045]], "relaxed_in": "r²SCAN", "starting_structure": "a calculated one from the Alexandria database"}, "ground_state": {"method": "r²SCAN", "program": "our DFT code", "energy_above_hull_meV_per_atom": 0, "magnetic_order": "none"}, "run_times": {"this_property": ["Our DFT code, r²SCAN single point with Bader charges (16 atoms, 288 k-points): 25 s on 16 vCPUs (AMD EPYC)."]}}